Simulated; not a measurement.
{"formula": "Ba11Nb6S28", "space_group": "P1", "property": "band gap", "method": {"name": "HSE06, without phonons or spin–orbit coupling, but for the values that name the coupling", "program": "dft", "known_error": "In our tests on 150 semiconductors to which it gave 1 to 4 eV, HSE06 missed the measured gap by 0.3 eV on average, and was up to about 1 eV too narrow in ionic ones."}, "notes": ["Coordinates of k are in the reciprocal axes of the conventional cell."], "caution": "The crystal's structure or ground state is in some doubt; see the notes after the results.", "values": {"band_gap_eV": 1.25, "gap_type": "indirect", "valence_top_at": "zone-boundary point k = (0, 0.5, −0.5)", "conduction_bottom_at": "Γ", "least_direct_gap_eV": 1.34, "least_direct_gap_at": "Γ", "band_gap_with_spin_orbit_eV": 1.24}, "structure": {"cell": {"a": 6.812, "b": 12.003, "c": 14.406, "alpha": 97.83, "beta": 100.73, "gamma": 90.82}, "sites": [["Ba", "1a", 0, 0, 0], ["Ba", "1a", 0.0969, 0.6539, 0.0177], ["Ba", "1a", 0.1412, 0.3847, 0.2222], ["Ba", "1a", 0.2425, 0.7427, 0.4054], ["Ba", "1a", 0.3408, 0.4448, 0.609], ["Ba", "1a", 0.418, 0.8092, 0.8014], ["Ba", "1a", 0.512, 0.2163, -0.0015], ["Ba", "1a", 0.6646, 0.8635, 0.2193], ["Ba", "1a", 0.7283, 0.2413, 0.4026], ["Ba", "1a", 0.8513, 0.9389, 0.6201], ["Ba", "1a", 0.9383, 0.3017, 0.7953], ["Nb", "1a", 0.1758, 0.047, 0.2643], ["Nb", "1a", 0.2649, 0.1038, 0.4984], ["Nb", "1a", 0.4151, 0.1164, 0.7305], ["Nb", "1a", 0.6663, 0.5441, 0.2847], ["Nb", "1a", 0.8167, 0.6101, 0.5193], ["Nb", "1a", 0.9018, 0.61, 0.7556], ["S", "1a", 0.1091, 0.6959, 0.6115], ["S", "1a", 0.0833, 0.1897, 0.6085], ["S", "1a", 0.1351, 0.8702, 0.1751], ["S", "1a", 0.1788, 0.3902, 0.0038], ["S", "1a", 0.1881, 0.0657, 0.8214], ["S", "1a", 0.2223, 0.5575, 0.8105], ["S", "1a", 0.2328, 0.2428, 0.3971], ["S", "1a", 0.3454, 0.9464, 0.6067], ["S", "1a", 0.345, 0.1362, 0.1724], ["S", "1a", 0.3941, 0.6281, 0.2104], ["S", "1a", 0.4528, 0.3074, 0.7922], ["S", "1a", 0.4641, 0.9961, 0.3825], ["S", "1a", 0.498, 0.4989, 0.4166], ["S", "1a", 0.5123, 0.9337, 0.0161], ["S", "1a", 0.5867, 0.1775, 0.5947], ["S", "1a", 0.6177, 0.687, 0.6362], ["S", "1a", 0.6391, 0.3682, 0.2031], ["S", "1a", 0.5671, 0.7596, 0.0046], ["S", "1a", 0.7369, 0.5426, 0.8579], ["S", "1a", 0.6951, 0.0545, 0.8178], ["S", "1a", 0.7344, 0.7481, 0.4193], ["S", "1a", 0.8348, 0.449, 0.6222], ["S", "1a", 0.8597, 0.1148, 0.2108], ["S", "1a", 0.9642, 0.2682, 0.0129], ["S", "1a", 0.9129, 0.6278, 0.2196], ["S", "1a", 0.9496, 0.8016, 0.831], ["S", "1a", 0.9826, 0.4918, 0.4129], ["S", "1a", 0.9939, 0.9854, 0.4049]], "relaxed_in": "r²SCAN+rVV10", "starting_structure": "a calculated one from the Materials Project"}, "ground_state": {"method": "r²SCAN+rVV10", "program": "dft", "energy_above_hull_meV_per_atom": 0, "band_gap_eV": 0.78, "magnetic_order": "none"}, "notes_on_the_results": {"notes": ["The gap with spin–orbit coupling is HSE06's, less the 0.01 eV that the coupling takes from the gap in r²SCAN on this structure.", "The remaining notes are on the crystal's structure and ground state.", "The crystal's relaxation moved far from the starting structure."]}, "run_times": {"this_property": ["HSE06 single point with band energies (45 atoms, 4 k-points, bands at 6 k-points): 2.4 min on 32 vCPUs (Intel Xeon).", "HSE06 single point (45 atoms, 4 k-points): 44 s on 32 vCPUs (Intel Xeon).", "r²SCAN single point, 2 runs (45 atoms): 18 s (12 k-points) and 54 s (48 k-points) on 16 vCPUs (Intel Xeon).", "r²SCAN single point with band energies, 2 runs (45 atoms, 24 k-points): 85 s (bands at 29 k-points) and 2.6 min (bands at 104 k-points) on 16 vCPUs (Intel Xeon).", "r²SCAN+SOC single point with band energies (45 atoms, 16 k-points, with a search for the band edges over many further k-points): 10 min on 16 vCPUs (Intel Xeon).", "Together these used 5.8 vCPU-hours.", "Of these, the runs added for a study of the band edges with spin–orbit coupling (methods run: r²SCAN, r²SCAN+SOC) used 4.2 vCPU-hours.", "A calculation may also rest on runs that weren't added for it."]}}